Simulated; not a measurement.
{"formula": "LiSn2As2", "space_group": "R-3m", "property": "sound speeds, the Debye temperature, and rough estimates of the thermal conductivity", "method": {"name": "Christoffel's equation for sound, starting from the crystal as relaxed in rVV10", "program": "VASP 6.6.1", "run_in": "rVV10", "by_quantity": ["Debye temperature, longitudinal speed of sound, transverse speed of sound: rVV10, from the elastic constants"], "in_general": "The elastic constants, from strained cells in the ground state's own method, give the speeds and the Debye temperature. Cahill's model gives the conductivity of a glass, and Slack's formula a rough one for the crystal, with no scattering calculated and the anharmonicity guessed from Poisson's ratio. In our test on 51 measured crystals, with r²SCAN's elastic constants, Slack's was typically off by a factor of 2.6, either way. The ground state's own program gives the stresses. Our own scripts fit the elastic constants to them, and apply the published formulas.", "caveats": ["The real crystal has Sn in place of some of this Li. This is the ideal LiSn₂As₂."]}, "values": {"longitudinal_sound_speed_of_a_polycrystal_in_km/s": 3.27, "shear_sound_speed_of_a_polycrystal_in_km/s": 1.75, "Debye_mean_of_the_sound_speeds_in_km/s": 1.88, "highest_sound_speed_in_any_direction_in_km/s": 3.94, "lowest_sound_speed_in_any_direction_in_km/s": 1.28, "acoustic_impedance_of_a_polycrystal_in_MRayl": 17.3, "Debye_temperature_from_the_elastic_constants_in_K": 192, "least_lattice_thermal_conductivity_at_300_K_by_Cahill's_model_in_W/(m_K)": 0.43, "lattice_thermal_conductivity_at_300_K_by_Slack's_formula_in_W/(m_K)": null}, "structure": {"cell": {"a": 4.087, "c": 25.716}, "sites": [["Li", "3a", 0, 0, 0], ["Sn", "6c", 0, 0, 0.2159], ["As", "6c", 0, 0, 0.3954]], "relaxed_in": "rVV10", "starting_structure": "a calculated one, made by putting other elements into a structure from the Materials Project or the Crystallography Open Database and relaxing it with the learned potential PET-OMat"}, "notes_on_the_results": {"notes": ["Sound, from the elastic constants by VASP's rVV10: in a polycrystal 3.27 km/s lengthwise and 1.75 in shear, from a bulk modulus of 34.9 GPa, a shear modulus of 16.2 GPa and a density of 5.28 g/cm³. Its acoustic impedance is 17.3 MRayl.", "The three waves' speeds in km/s are 3.93, 2.26 and 1.28 along a; 2.87, 1.31 and 1.31 along c. Over all directions they range from 1.28 to 3.94.", "Debye temperature: 192 K, from a mean speed of 1.88 km/s, which is over the single crystal's directions and weights the slowest waves most.", "Cahill's model gives 0.43 W/(m K) at 300 K for the conductivity that its lattice would have as a glass, which is roughly the least that it could have.", "In rVV10 it is a metal, whose electrons carry and scatter heat, so Slack's estimate is left out."]}, "run_times": {"this_calculation": ["The learned potential PET-OMat, finite-difference Hessian to precondition DFT's relaxation, 4 runs (5 atoms): 8 to 9 s each on 4 vCPUs (AMD EPYC), summing to 34 s.", "VASP, rVV10 relaxation in a fixed cell for the elastic constants, 4 runs (5 atoms, 17×17×17 k-mesh): from 38 min (3 steps) to 2.4 h (4 steps) on 16 vCPUs (AMD EPYC), summing to 6.0 h.", "Together these used 96 vCPU-hours."]}}